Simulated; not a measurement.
{"formula": "Li2SrPbO4", "space_group": "I-42m", "property": "Bader charges", "method": {"name": "r²SCAN, with Bader's analysis of the density", "program": "our DFT code", "known_error": "In our tests on over 100 crystals, our DFT code's and VASP's mean charges of an element differed by 0.01 e in the median, and by about 0.3 e at most, in perchlorates, where our DFT code's match a calculation with all the electrons."}, "notes": ["A Bader charge is not an oxidation state: in a salt it's usually smaller, and in an alloy it also counts how the atoms share the space.", "Our own script averages the atoms' charges, and gives any maximum of the density on a bond between two like atoms of a non-metal or metalloid to those atoms.", "The values leave out spin–orbit coupling.", "The remaining notes are on the crystal's structure and ground state.", "The gap in r²SCAN is typically 20 to 30% too narrow, by our tests."], "values": {"mean_charges_e": {"Li": 0.89, "Sr": 1.6, "Pb": 1.89, "O": -1.32}, "mean_basin_volumes_Å3": {"Li": 3.3, "Sr": 16.6, "Pb": 16.5, "O": 16.4}}, "structure": {"cell": {"a": 5.496, "c": 6.965}, "sites": [["Li", "4d", 0, 0.5, 0.25], ["Sr", "2a", 0, 0, 0], ["Pb", "2b", 0, 0, 0.5], ["O", "8i", 0.218, 0.218, 0.3274]], "relaxed_in": "r²SCAN", "starting_structure": "a calculated one, made by putting other elements into a structure from the Materials Project or the Crystallography Open Database and relaxing it with the learned potential PET-OMat"}, "ground_state": {"method": "r²SCAN", "program": "our DFT code", "energy_above_hull_meV_per_atom": 27, "magnetic_order": "none"}, "run_times": {"this_property": ["Our DFT code, r²SCAN single point with Bader charges (8 atoms, 7×7×7 k-mesh): 13 s on 4 vCPUs (Intel Xeon)."]}}